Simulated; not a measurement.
{"formula": "KCuAuBr6", "space_group": "P1", "property": "relaxed structure and formation energy", "method": {"name": "r²SCAN+rVV10", "program": "dft"}, "notes": ["DFT took every step of the relaxation. No distortion of lower symmetry was looked for, except any that an order of spins or orbitals brings, so the crystal may be unstable against one.", "The values with spin–orbit coupling rest on a further run, with no atom moved and the spins started along c. All the others leave it out.", "The hull is built from a list of measured and predicted phases of these elements, in the same method. Most of those were relaxed by a learned potential and then loosely by DFT, which in a few left the potential's cell as it was.", "In our tests the cohesive energies of 22 transition metals missed by 0.4 eV per atom on average, and a compound carries its elements' errors in proportion.", "A label such as Br1 counts that element's sites, in the structure's order.", "The formation energy is relative to bcc K, fcc Cu, fcc Au and solid Br₂.", "Our list of phases has no other structure of this formula, so none was compared.", "r²SCAN binds monovalent Cu in halides too weakly against divalent Cu and the metal, by 0.3 to 0.5 eV for each Cu atom in our tests against measurement. So it makes the real CuCl, CuBr and CuI unstable, and halides with less Cu too stable.", "Its gap is called direct or indirect in the zone of the magnetic cell, which is twice as large as the crystal's primitive cell and folds its bands.", "Without a U, the gap in r²SCAN+rVV10 of a compound with moments on an open d shell can be several times too narrow.", "r²SCAN+rVV10 can choose the wrong magnetic order, or give one to a crystal that really has none."], "caution": "Some of these results are doubtful; see the notes after them.", "values": {"formation_energy_eV_per_atom": -0.625, "energy_above_hull_meV_per_atom": 72, "cohesive_energy_eV_per_atom": 2.6, "band_gap_eV": 0.84, "gap_is_direct": false, "least_direct_gap_eV": 0.87, "density_g_per_cm3": 4.59, "volume_Å3_per_atom": 31.32, "magnetic_order": "antiferromagnetic", "kind_of_order_is_decided_in_this_method": false, "net_moment_μB_per_formula_unit": 0.0, "formation_energy_with_spin_orbit_eV_per_atom": -0.625, "band_gap_with_spin_orbit_eV": 0.81, "dimensions_of_bonding": 3, "is_polar": true, "nearest_neighbours_Å": {"Cu–Br": 2.35, "Au–Br": 2.43, "K–Br": 3.17}, "neighbours": {"K": "7 Br (6 at 3.17 to 3.39 and 1 at 4.00 Å) [4 more Br at 4.54 to 4.67 Å]", "Cu": "4 Br at 2.35 to 2.47 Å [CuBr₄, with angles of 86 to 159°]", "Au": "4 Br at 2.43 to 2.47 Å [AuBr₄ square, angles 85 to 93°]", "Br1": "1 Cu at 2.37 Å and 1 K at 3.17 Å", "Br2 and Br5": "1 Cu at 2.41 to 2.47 Å and 1 Au at 2.46 to 2.47 Å (Cu–Br–Au 93 to 94°)", "Br3": "1 Au at 2.44 Å and 2 K at 3.28 and 3.32 Å", "Br4": "1 Cu at 2.35 Å and 3 K (1 at 3.28, 1 at 3.35 and 1 at 4.00 Å)", "Br6": "1 Au at 2.43 Å and 1 K at 3.39 Å"}, "shortest_distances_of_other_pairs_Å": {"Cu–Au": 3.57}, "lowest_mixture_of_other_formulas": [{"formula": "KAuBr4", "space_group": "P2_1/c", "share_of_atoms": 0.667, "formation_energy_eV_per_atom": -0.835, "structure_is_from": "the Materials Project"}, {"formula": "CuBr2", "space_group": "C2/m", "share_of_atoms": 0.333, "formation_energy_eV_per_atom": -0.422, "structure_is_from": "the Materials Project"}], "energy_above_that_mixture_meV_per_atom": 72, "lower_form_from_a_second_start": {"space_group": "P1", "cell": {"a": 4.219, "b": 6.642, "c": 10.407, "alpha": 103.49, "beta": 85.11, "gamma": 105.5}, "sites": [["K", "1a", 0, 0, 0], ["Cu", "1a", 0.5118, 0.2931, 0.3132], ["Au", "1a", 0.3882, 0.5927, 0.6417], ["Br", "1a", 0.4089, 0.924, 0.2251], ["Br", "1a", 0.2074, 0.2216, 0.5148], ["Br", "1a", 0.5651, 0.971, 0.7494], ["Br", "1a", 0.6468, 0.4, 0.1111], ["Br", "1a", 0.7355, 0.6557, 0.4435], ["Br", "1a", 1.0521, 0.5101, 0.8347]]}}, "structure": {"cell": {"a": 5.249, "b": 6.021, "c": 9.331, "alpha": 92.78, "beta": 91.77, "gamma": 106.68}, "sites": [["K", "1a", 0, 0, 0], ["Cu", "1a", 0.77, 0.5224, 0.2976], ["Au", "1a", 0.4299, 0.5778, 0.6173], ["Br", "1a", 0.2074, 0.7179, 0.2328], ["Br", "1a", 0.4196, 0.2645, 0.4337], ["Br", "1a", 0.4611, 0.9012, 0.7914], ["Br", "1a", 0.6235, 0.3381, 0.0695], ["Br", "1a", 0.8284, 0.8015, 0.4996], ["Br", "1a", 1.0285, 0.3491, 0.7235]], "relaxed_in": "r²SCAN+rVV10", "before_relaxation": {"source": "a calculated one from the Alexandria database", "space_group": "P1", "cell": {"a": 5.961, "b": 6.453, "c": 9.521, "alpha": 95.34, "beta": 90.33, "gamma": 106.82}, "sites": [["K", "1a", 0, 0, 0], ["Cu", "1a", 0.6689, 0.4574, 0.3129], ["Au", "1a", 0.3642, 0.5274, 0.6392], ["Br", "1a", 0.0326, 0.6626, 0.2338], ["Br", "1a", 0.3272, 0.2457, 0.4336], ["Br", "1a", 0.4392, 0.8166, 0.8382], ["Br", "1a", 0.567, 0.2042, 0.1084], ["Br", "1a", 0.7201, 0.7279, 0.5183], ["Br", "1a", 0.9952, 0.3185, 0.738]]}}, "notes_on_the_results": {"notes": ["The crystal's relaxation moved far from the starting structure.", "Through its 4 Br, Cu shares an edge with 1 Au. Through its 4 Br, Au shares an edge with 1 Cu. That count leaves out K.", "Started from a learned potential's guess instead, DFT relaxes the crystal into another form, with space group P1 and 30.35 Å³ per atom, which is 21 meV per atom lower, and which the energy above the hull doesn't count. That form is antiferromagnetic, with moments of up to 0.47 μB within atomic spheres.", "Neighbours in that form: K has 8 Br (7 at 3.23 to 3.39 and 1 at 4.09 Å) and 2 Cu at 3.88 and 4.09 Å [1 more Br at 4.26 Å]. Cu has 4 Br at 2.34 to 2.45 Å [CuBr₄, with angles of 86 to 163°]. Au has 4 Br (2 at 2.44, 1 at 2.46 and 1 at 2.48 Å) [AuBr₄ square, angles 85 to 92°]. Br1 and Br4 have 1 Cu at 2.34 to 2.35 Å and 2 K at 3.23 to 3.33 Å. Br2 and Br5 have 1 Cu at 2.44 to 2.45 Å and 1 Au at 2.46 to 2.48 Å (Cu–Br–Au 94 to 95°). Br3 has 1 Au at 2.44 Å and 2 K at 3.26 and 3.39 Å. Br6 has 1 Au at 2.44 Å and 2 K at 3.36 and 4.09 Å. The shortest Cu–Au distance is 3.61 Å.", "The other values and the later notes are of the crystal, and not of that form.", "The magnetic order is undecided, since the lowest states are too close to rank with confidence.", "The gap depends on the order: in r²SCAN+rVV10 and on the same k-points, another state, with a net moment of 1.0 μB per formula unit, has a gap that is 0.10 eV narrower."], "on_the_method": {"known_error": "On compounds with a large volume per atom in our tests, it missed measured formation enthalpies by 0.06 eV per atom and volumes by 1.7% on average. Its competing phases and elements may have used any of our builds. Put on one zero, their energies agreed within 0.13 meV per atom in nine of ten, but about one magnetic run in fifty ended in another state."}}, "run_times": {"relaxation_and_ground_state": ["The learned potential PET-MAD, first guess at the structure, which DFT may not use (9 atoms): 16 s on 4 vCPUs (AMD EPYC).", "r²SCAN+rVV10 single point, 3 runs (9 atoms): from 31 s (80 k-points, light settings) to 70 s (36 k-points, spin-polarised) on 4 vCPUs (Intel Xeon), summing to 2.2 min.", "r²SCAN+rVV10 single point, 34 runs (spin-polarised): from 9 s (9 atoms, 32 k-points) to 74 s (9 atoms, 144 k-points) on 16 vCPUs (Intel Xeon), summing to 16 min.", "r²SCAN+rVV10 relaxation, 8 runs (spin-polarised): from 22 s (9 atoms, 80 k-points, 2 steps) to 81 s (9 atoms, 80 k-points, 10 steps) on 16 vCPUs (Intel Xeon), summing to 5.5 min.", "r²SCAN+rVV10 single point with band energies, 3 runs (18 atoms, spin-polarised): from 38 s (36 k-points, bands at 16 k-points) to 3.5 min (72 k-points, bands at 150 k-points) on 16 vCPUs (Intel Xeon), summing to 5.5 min.", "r²SCAN+rVV10+SOC single point with band energies (18 atoms, 36 k-points, bands at 16 k-points): 3.3 min on 16 vCPUs (Intel Xeon).", "Together these used 8.1 vCPU-hours."]}}